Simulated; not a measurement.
{"formula": "CuI", "space_group": "F-43m", "property": "the band gap in LAK, TASK, mTASK or HLE17, semilocal stand-ins for a hybrid", "method": {"name": "a meta-GGA made for gaps, starting from the crystal as relaxed in r²SCAN+rVV10", "program": "VASP 6.6.1", "settings": {"functional": "TASK"}, "run_in": "TASK", "in_general": "Each meta-GGA is self-consistent on the ground state's structure and magnetic order, without spin–orbit coupling. In our tests against measured gaps, mean errors for s–p semiconductors and wide-gap insulators were: TASK +0.1 and −0.5 eV, mTASK +0.4 and +0.5, LAK −0.2 and −2.4, HLE17 −0.3 and −1.7, and r²SCAN −0.6 and −2.5. All were low for oxides with empty d shells, and TASK averaged −0.7 in oxides and fluorides. VASP gives the levels, and our own scripts find the band edges. Any check in GPAW calls Libxc through a wrapper of our own for LAK and HLE17, and makes some of its PAW files afresh."}, "structure": {"cell": {"a": 5.981}, "sites": [["Cu", "4a", 0, 0, 0], ["I", "4c", 0.25, 0.25, 0.25]], "relaxed_in": "r²SCAN+rVV10", "starting_structure": "a measured one from the Crystallography Open Database"}, "values": {"band_gap_in_TASK_in_eV": 2.55, "excess_of_the_least_direct_gap_over_the_band_gap_in_TASK_in_eV": 0}, "notes_on_the_results": {"notes": ["Band gap in TASK, by VASP, on the structure that r²SCAN+rVV10 gave: 2.55 eV, direct, at Γ.", "Band gap in r²SCAN+rVV10 itself, by our DFT code in the ground state: 1.67 eV, direct, at Γ."]}, "run_times": {"this_calculation": ["VASP, TASK ground state and band-edge search (2 atoms, 6×6×6 k-mesh): 40 s on 16 vCPUs (AMD EPYC)."]}}